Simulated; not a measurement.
{"formula": "SrPd4Cu2Ga", "space_group": "R-3m", "property": "electric field gradients and quadrupole couplings", "method": {"name": "r²SCAN", "program": "our DFT code", "known_error": "In our tests on 74 crystals, 83 quadrupole couplings of various elements lay typically 10% from the measured ones, and within 25% four times in five, though small ones can be far off."}, "notes": ["The gradients are for atoms at rest. Vzz is the tensor's principal value of largest size. A coupling is the size of eQVzz/h, for the isotope's tabulated quadrupole moment Q (Stone, IAEA, INDC(NDS)-0833, 2021). A site's number counts its element's sites in the structure's order."], "caution": "Some of these results are doubtful; see the notes after them.", "structure": {"cell": {"a": 4.256, "c": 26.251}, "sites": [["Sr", "3a", 0, 0, 0], ["Pd", "6c", 0, 0, 0.133], ["Pd", "6c", 0, 0, 0.4073], ["Cu", "6c", 0, 0, 0.2388], ["Ga", "3b", 0, 0, 0.5]], "relaxed_in": "r²SCAN", "starting_structure": "a calculated one from the Alexandria database"}, "values": {"sites": {"Sr": {"Vzz_1e21_V_per_m2": -8.08, "asymmetry": 0.0, "isotope": "87Sr", "quadrupole_coupling_size_MHz": 59.6, "highest_NQR_line_MHz": 9.93}, "Pd1": {"Vzz_1e21_V_per_m2": -1.3, "asymmetry": 0.0, "isotope": "105Pd", "quadrupole_coupling_size_MHz": 20.7, "highest_NQR_line_MHz": 6.22}, "Pd2": {"Vzz_1e21_V_per_m2": 7.81, "asymmetry": 0.0, "isotope": "105Pd", "quadrupole_coupling_size_MHz": 125, "highest_NQR_line_MHz": 37.4}, "Cu": {"Vzz_1e21_V_per_m2": 2.02, "asymmetry": 0.0, "Vzz_axis": "along c (towards a neighbouring Pd)", "isotope": "63Cu", "quadrupole_coupling_size_MHz": 10.7, "highest_NQR_line_MHz": 5.37}, "Ga": {"Vzz_1e21_V_per_m2": -2.25, "asymmetry": 0.0, "isotope": "69Ga", "quadrupole_coupling_size_MHz": 9.31, "highest_NQR_line_MHz": 4.66}}}, "ground_state": {"method": "r²SCAN", "program": "our DFT code", "energy_above_hull_meV_per_atom": 105, "magnetic_order": "none"}, "notes_on_the_results": {"notes": ["By Löwdin's projections, Cu's d orbitals hold 9.77 electrons, and dxy + dx²−y² − (dxz + dyz)/2 − dz² is −0.03, with z along the axis of Vzz. These counts move charge from anions to cations, so they compare only between sites with like neighbours, and to about 0.03 electron. A positive imbalance makes Vzz more positive, but uneven p orbitals, which aren't counted, often outweigh it.", "The gradient at Pd1 and Pd2 is what is left of large parts that cancel. In our repeats of gradients over 0.3 × 10²¹ V/m² that passed our other checks, our DFT code's and VASP's sizes differed by over a quarter at 3 of 36 sites of Pd and 12 of 55 of Pt.", "At Sr, Pd1, Pd2 and Ga, a coarser mesh of k-points may change the gradient by up to a quarter, or by 0.04 × 10²¹ V/m² where it is small."]}, "run_times": {"this_property": ["Our DFT code, r²SCAN single point with electric field gradients (8 atoms, 3,200 k-points): 13 s on 16 vCPUs (AMD EPYC).", "Our DFT code, r²SCAN single point with electric field gradients (8 atoms, 1,350 k-points): 48 s on 4 vCPUs (Intel Xeon).", "Our DFT code, r²SCAN single point (8 atoms, 722 k-points): 54 s on 4 vCPUs (Intel Xeon).", "Together these used 10 vCPU-minutes."]}}